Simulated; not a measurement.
{"compound": "Mo(C6H6)(CO)3", "formula": "C9H6MoO3", "g_per_mol": 258.1, "ligands_with_charges_guessed_from_their_bond_lengths": {"C6H6": "c1ccccc1, bound by 6 C", "CO": "[C-]#[O+], bound by 1 C"}, "crystal": "The start is a measured structure (Bürgi et al., 1992, doi:10.1107/S0108768191014404; COD 2100795). As it's used here, it's in P2_1/m and is made of molecules, with 2 C9H6MoO3 in a primitive cell.", "method": "Plane-wave PAW DFT in VASP 6.6.1, at 520 eV, without spin–orbit coupling. rev-vdW-DF2 relaxed the crystal, with its cell and in its starting symmetry unless a mode at Γ proved clearly unstable, and the free molecule. r²SCAN-D4, r²SCAN+rVV10 and, in all but the dearest crystals, PBE0-D4 are single points on those structures. The compound is taken to stay this crystal and to evaporate whole: melting, other crystal forms, the loss of a ligand and decomposition weren't calculated, so a value doesn't show that it can be sublimed. Each molecule is in a cube that keeps it over 9 Å from its images, with a dipole correction. The crystal's k-mesh is 3×3×2 for its energies, in a primitive cell of 6.0×6.8×11.0 Å. PBE0's exact exchange is cut off at 7 Å in both phases. No larger or smaller molecule was tried in the vapour. Every method shares rev-vdW-DF2's harmonic vibrations. The crystal has no thermal expansion or disorder, which overstates the entropy of sublimation and the pressure. The gas is ideal, with one conformer and any mirror image. Above its melting point the real pressure is the liquid's, which is lower. The vibrations come from finite differences, of 0.007 Å in the gas and 0.015 Å in the crystal, in a cell of 152 atoms at one k-point, with Phonopy and no dipole–dipole correction. Imaginary modes count as real, and none as under 8 cm⁻¹. By our own approximation, each group that can turn has a weak further spring, so that its entropy tends to a free rotor's and doesn't grow without limit.", "known_errors": ["In a check against measurements, rev-vdW-DF2 met our marks for enthalpies and temperatures, but missed our mark for changes between like compounds. They're mostly halides, carbonyls, cyclopentadienyls and β-diketonates, with no amide or alkoxide. Some vibrations, single points and gases' shapes were redone after its first scores.", "On 69 measured crystals the enthalpy's mean error was 13% in rev-vdW-DF2, 13% in r²SCAN-D4, 19% in r²SCAN+rVV10 and 11% in PBE0-D4, with biases of +8%, +3%, +17% and +3%. Part of that is the measurements', as two of one compound differ by 13% on average, in the 39 that have several. In rev-vdW-DF2 the change between 92 like pairs was off by 14 kJ/mol (81% of its mean size), with the right sign in 40 of the 53 changes of 10 kJ/mol or more.", "On 29, the kelvins at which a measured pressure is reached were off by 8%, 12%, 8% and 12%, in that order of methods, and the pressures by a mean 1.0, 1.6, 1.0 and 1.7 powers of ten. For the 16 metal-organics, hypothetical packings included, log10 of the calculated pressure over the measured one averaged +1.2, +1.9, +0.1 and +2.4, and 9 M(acac)3's entropies of sublimation were 12 to 20% too high, which r²SCAN+rVV10's high enthalpies offset.", "Hypothetical packings were off by 24% in 25 enthalpies and 15% in 6 temperatures, in rev-vdW-DF2. The worst temperature, ZrBr4's, was off by -44%.", "A second DFT program, our DFT code, repeated 44 early crystals' static energies on the same structures. It differed by a mean 1.5% in r²SCAN+rVV10, but was always lower in rev-vdW-DF2: by 4 to 7% for compounds with carbon, and by up to 18% for halides.", "In small crystals, 680 eV (six tested) or finer grids (five) moved the static energies by 0.6% at most. Another 3 Å on the least vacuum and the mesh's least repeat (eleven) moved them by up to 0.3%, or 2% in SbI3. A larger cell for the vibrations moved six crystals' entropies by up to 1.6%, and their lowest optical modes by up to 7%, but in 39 whose first cell had forces of over 0.04 eV/Å it moved the entropy by up to 6%, and in 17 of those a low mode by 10 to 58%. ", "For a random 30 early molecules of over 35 atoms, a longer search of the gas's shapes, from another seed, gained at most 0.6 kJ/mol (0.3% of the static energy). "], "spin": {"net_unpaired_electrons": "0", "about": "No other spin of the crystal's own molecule was calculated."}, "sublimation": [{"change": "Mo(C6H6)(CO)3, crystal → Mo(C6H6)(CO)3, gas", "static_energy_kJ_per_mol": {"rev-vdW-DF2": 108.4, "r²SCAN-D4": 107.4, "r²SCAN+rVV10": 119.3, "PBE0-D4": 105.1, "range": "14.2 kJ/mol, 13% of their mean size"}, "enthalpy_at_298_K_kJ_per_mol": {"rev-vdW-DF2": 101.5, "r²SCAN-D4": 100.5, "r²SCAN+rVV10": 112.4, "PBE0-D4": 98.1, "range": "14.3 kJ/mol, 14% of their mean size"}, "entropy_at_298_K_and_1_bar_J_per_mol_K": 199, "zero_point_change_kJ_per_mol": -4.4}], "vapour_pressure_over_the_crystal": {"°C": [25, 75, 125, 175], "log10_Pa": {"r²SCAN-D4": [-2.2, 0.3, 2.2, 3.6], "r²SCAN+rVV10": [-4.3, -1.5, 0.6, 2.2], "PBE0-D4": [-1.8, 0.7, 2.5, 3.9]}, "K_at_which_it_is_133_Pa_(1_Torr)": {"rev-vdW-DF2": 401, "r²SCAN-D4": 397, "r²SCAN+rVV10": 445, "PBE0-D4": 387, "range": "58 K, 14% of their mean size"}}, "parts_of_the_first_static_energy_kJ_per_mol": {"parting_the_rigid_molecules_in_rev-vdW-DF2": 112.2, "their_relaxing_in_the_gas_in_rev-vdW-DF2": -3.8, "the_D4_term_of_r²SCAN-D4": 48.3, "the_D4_term_of_PBE0-D4": 84.8}, "in_rev-vdW-DF2": {"mean_bonds_Å": {"measured": {"Mo–C": 2.237}, "relaxed_crystal": {"Mo–C": 2.25}, "gas": {"Mo–C": 2.233}}, "crystal": {"density_g_per_cm3": 1.958, "short_contacts_between_molecules_Å": {"O···H": 2.48, "C···H": 2.76, "O···C": 3.1, "Mo···C": 4.39}, "lowest_optical_modes_at_Γ_cm-1": "26 41 41 52 55 72 74 75 77 86 89 92", "space_group": "P2_1/m", "hall_symbol": "-P 2yb", "cell_Å_and_degrees": [6.0, 10.974, 6.764, 90.0, 100.565, 90.0], "fractional_sites": "Mo 0.3323 0.7500 0.5235; O 0.7102 0.7500 0.9090; O 0.0640 0.5587 0.7315; C 0.5629 0.7500 0.7681; C 0.1657 0.6301 0.6530; C 0.1982 0.6859 0.1814; C 0.4020 0.6206 0.2556; C 0.6034 0.6850 0.3283; H 0.0426 0.6362 0.1244; H 0.4008 0.5211 0.2571; H 0.7600 0.6358 0.3852"}, "gas": {"Mo(C6H6)(CO)3": {"search": "The learned potential OrbMol-v2 relaxed 40 shaken starts, with any groups turned, and no other isomer tried. DFT relaxed the shape that it has in the crystal's start, and the potential's lowest. They ended within 0.3 kJ/mol. One ring was then turned halfway to its next atom and it was relaxed again, which gained under 0.3 kJ/mol, if anything.", "ligand_atoms_at_bonding_distance": "Mo has 9 C", "dipole_D": 6.41, "symmetry_within_0.3_Å": {"symmetry_number": 3}, "lowest_modes_cm-1": "10 73 73 80 91 91 274 303 303 389 417 417", "structure_Å": "Mo 0.008 0.000 0.053; O 0.579 2.486 1.885; O 2.289 -1.505 1.601; O -1.983 -1.010 2.262; C 0.368 1.549 1.218; C 1.433 -0.938 1.041; C -1.229 -0.630 1.453; C 0.273 -1.296 -1.906; C -1.111 -1.135 -1.692; C 1.115 -0.146 -2.030; C -1.673 0.176 -1.599; C 0.561 1.146 -1.938; C -0.843 1.309 -1.721; H 0.705 -2.294 -1.963; H -1.752 -2.010 -1.583; H 2.187 -0.272 -2.181; H -2.741 0.298 -1.419; H 1.204 2.023 -2.018; H -1.267 2.309 -1.636"}}}, "doubts": ["Some of these results are doubtful; see the notes after them."], "notes_on_the_results": {"doubts": ["Free Mo(C6H6)(CO)3 has 1 mode under 15 cm⁻¹ in size. Unless it's only a group's turning, such a mode swings too far in the harmonic model, and each may overstate the pressure two to four times."]}, "run_times": ["r²SCAN single point on a molecule, to choose its spin, in VASP (19 atoms): 47 s on 16 vCPUs (AMD EPYC).", "rev-vdW-DF2 relaxation of a crystal and its cell in VASP (38 atoms): 531 s on 16 vCPUs (AMD EPYC).", "rev-vdW-DF2 force constants of a crystal by finite differences in VASP (152 atoms): 3,985 s on 16 vCPUs (AMD EPYC).", "phonons and free energies from the force constants, in Phonopy (38 atoms): 2 s on 4 vCPUs (Intel Xeon).", "single points on a crystal, up to r²SCAN+rVV10, in VASP (38 atoms): 131 s on 16 vCPUs (AMD EPYC).", "single points on a crystal, up to PBE0, in VASP (38 atoms): 2,232 s on 16 vCPUs (AMD EPYC).", "rev-vdW-DF2 single point on a molecule in its crystal's shape, in VASP (19 atoms): 144 s on 16 vCPUs (AMD EPYC).", "a search of a molecule's shapes, with the learned potential OrbMol-v2 (19 atoms): 63 s on 8 vCPUs (AMD EPYC).", "rev-vdW-DF2 relaxation of a molecule in VASP, 3 runs (19 atoms): 489 to 783 s each on 16 vCPUs (AMD EPYC).", "rev-vdW-DF2 force constants of a molecule by finite differences in VASP (19 atoms): 630 s on 16 vCPUs (Intel Xeon).", "single points on a molecule, up to r²SCAN+rVV10, in VASP (19 atoms): 225 s on 16 vCPUs (AMD EPYC).", "single points on a molecule, up to PBE0, in VASP (19 atoms): 295 s on 16 vCPUs (Intel Xeon)."]}